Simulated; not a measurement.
{"formula": "Ba2SrU3N8", "space_group": "R3m", "property": "spin–orbit splittings at the band edges", "method": {"name": "r²SCAN with spin–orbit coupling", "program": "dft", "known_error": "In our tests on 11 semiconductors with no atom heavier than tellurium, r²SCAN's split-off energies were typically 5% under the measured ones (in Carrier and Wei, arXiv:cond-mat/0403409), while its gaps are usually too narrow, and its spin splittings have had only one test against measurement (Sakano et al., arXiv:1205.3005)."}, "notes": ["The bands, and so the gap, were made self-consistent with spin–orbit coupling, with no atom moved.", "Coordinates of k are in the reciprocal axes of the conventional cell.", "The remaining notes are on the crystal's structure and ground state.", "In our tests against measurement, r²SCAN bound U₂N₃ too strongly, by 0.12 to 0.15 eV per atom, though it had UN's formation energy right.", "The gap in r²SCAN is typically 20 to 30% too narrow, by our tests.", "With spin–orbit coupling a gap in r²SCAN is usually too narrow, so it needn't be nearer the real one than the gap without."], "structure": {"cell": {"a": 7.031, "c": 18.783}, "sites": [["Ba", "3a", 0, 0, 0], ["Ba", "3a", 0, 0, 0.3812], ["Sr", "3a", 0, 0, 0.5997], ["U", "9b", 0.1667, 0.8333, 0.8333], ["N", "3a", 0, 0, 0.2244], ["N", "3a", 0, 0, 0.775], ["N", "9b", 0.1417, 0.8583, 0.1125], ["N", "9b", 0.1918, 0.8082, 0.5555]], "relaxed_in": "r²SCAN", "starting_structure": "a calculated one from the Alexandria database"}, "values": {"r²SCAN_gap_without_the_coupling_eV": 1.45, "r²SCAN_gap_with_the_coupling_eV": 1.2, "valence_top_at": "near k = (0.18, 0.4, 1.01)", "conduction_bottom_at": "zone-boundary point k = (0, 0, 1.5)", "valence_spin_splitting_meV": 9, "conduction_spin_splitting_meV": 0, "conduction_spin_splitting_coefficient_α_eV_Å": "under 0.05"}, "ground_state": {"method": "r²SCAN", "program": "dft", "energy_above_hull_meV_per_atom": 21, "magnetic_order": "none"}, "notes_on_the_results": {"notes": ["Without the coupling, neither edge is a threefold level that lies clear of the other bands, so no split-off energy is given.", "Spins at the valence edge: the band's two branches lie 9.2 meV apart. The edge lies 0.161 Å⁻¹ from the zone-boundary point k = (0, 0.5, 1), where time reversal makes them meet, and 10 meV higher than the band there. That is more than the splitting, so the edge has been moved by something else, and no linear coefficient describes it.", "Spins at the conduction edge: the band's two branches lie within 1 meV of each other. Near the zone-boundary point k = (0, 0, 1.5) they have no splitting that is linear in k, or one with a coefficient under 0.05 eV Å. The fit gives about 0.011, which is too small to be resolved here."]}, "run_times": {"this_property": ["r²SCAN+SOC single point with band energies (14 atoms, 50 k-points, with a search for the band edges over many further k-points): 52 s on 16 vCPUs (Intel Xeon)."]}}